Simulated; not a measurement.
{"formula": "Ca4SbAsO", "space_group": "I4mm", "property": "refractive index and optical absorption", "method": {"name": "r²SCAN by independent particles, moved to HSE06's gap, without excitons, local fields, phonons or spin–orbit coupling", "program": "dft", "known_error": "In our tests on 54 crystals with direct gaps over 1.2 eV, it missed the refractive index measured below the gap by 3% on average, while Abbe numbers were about a quarter too high, and absorption near the edge was often only half the measured."}, "notes": ["If p, d or f levels of Sb form a band edge, spin–orbit coupling mixes them, which can shrink the spread between polarisations.", "The onsets share the error of HSE06's gap. In our tests on 150 semiconductors to which it gave 1 to 4 eV, HSE06 missed the measured gap by 0.3 eV on average, and was up to about 1 eV too narrow in ionic ones.", "Coordinates of k are in the reciprocal axes of the conventional cell.", "The remaining notes are on the crystal's structure and ground state.", "The gap in r²SCAN is typically 20 to 30% too narrow, by our tests.", "With spin–orbit coupling a gap in r²SCAN is usually too narrow, so it needn't be nearer the real one than the gap without."], "caution": "Some of these results are doubtful; see the notes after them.", "values": {"refractive_index_at_long_wavelengths": 2.66, "electronic_permittivity": 7.09, "refractive_index_at_589_nm": 3.16, "refractive_index_at_589_nm_by_polarisation": {"across c": 3.27, "along c": 2.94}, "birefringence_at_long_wavelengths": 0.052, "birefringence_at_589_nm": 0.324, "abbe_number": null, "onset_of_direct_absorption_at_1_per_μm_eV": 2.05, "onset_above_band_gap_eV": 0.23, "onset_of_direct_absorption_at_10_per_μm_eV": 2.68, "direct_absorption_at_589_nm_per_μm": 3.7, "efficiency_of_an_ideal_solar_cell_0.5_μm_thick_by_direct_absorption_percent": 18.7}, "structure": {"cell": {"a": 4.594, "c": 16.121}, "sites": [["Ca", "2a", 0, 0, 0], ["Ca", "2a", 0, 0, 0.3458], ["Ca", "4b", 0, 0.5, 0.1581], ["Sb", "2a", 0, 0, 0.8026], ["As", "2a", 0, 0, 0.5286], ["O", "2a", 0, 0, 0.1462]], "relaxed_in": "r²SCAN", "starting_structure": "a calculated one, made by putting other elements into a structure from the Materials Project or the Crystallography Open Database and relaxing it with the learned potential PET-OMat"}, "ground_state": {"method": "r²SCAN", "program": "dft", "energy_above_hull_meV_per_atom": 1, "magnetic_order": "none"}, "notes_on_the_results": {"notes": ["Every transition is moved up by 0.35 eV, which makes the least direct gap 2.05 eV, as in HSE06. The band gap in HSE06 is 1.82 eV, and without phonons nothing is absorbed between the two.", "The transition across r²SCAN's least direct gap, at the zone-boundary point k = (0, 0, 1), is allowed: its Kane energy 2|p|²/m is 4.62 eV, as a mean over polarisations (6.9 across c and 0.00 along c). That is summed over the 2 transitions within about 0.03 eV of the lowest.", "Some polarisation reaches 1 per μm at 2.05 eV, and at 2.66 eV all of them do, a spread of 0.62 eV. By axis, it is first reached at 2.05 eV across c and 2.66 eV along c.", "Up to 9 eV, the mean ε₂, smoothed, has a peak of 14 at 3.8 eV.", "Light of 589 nm lies above the direct gap, so the index there is the real part of a complex one, which we haven't tested and which can change fast with the wavelength. The mean index rises by 0.3102 from 656 to 486 nm, for an Abbe number of 7.0, which doesn't count, since the crystal absorbs at or near those wavelengths.", "Sunlight (AM1.5G) offers 19.1 mA/cm² above the band gap of 1.82 eV, of which a film 500 nm thick on a mirror, with no reflection at its front, absorbs 13.4 by direct transitions. With only the radiative loss of a perfect absorber with that gap, a film's efficiency would be 18.7%.", "Spin–orbit coupling, which is left out, narrows the least direct gap by 0.16 eV, and may move the onsets by as much. The absorption at 589 nm could then be much stronger."]}, "run_times": {"this_property": ["HSE06 single point with band energies (7 atoms, 75 k-points, bands at 2 k-points): 12 s on 16 vCPUs (AMD EPYC).", "r²SCAN single point with independent-particle optics, 2 runs (7 atoms, 100 k-points): 11 s (1 k-point for the optics, 33 empty bands) and 91 s (52 empty bands) on 4 vCPUs (AMD EPYC).", "Together these used 10 vCPU-minutes."]}}